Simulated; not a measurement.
{"formula": "Cs3(O2)2", "space_group": "Fdd2", "property": "orbital make-up of the electronic states", "method": {"name": "r²SCAN+rVV10, with Löwdin's projections of the states", "program": "our DFT code", "known_error": "In our tests on 61 crystals, our DFT code and VASP agreed within 0.05 eV on a centre and 1 point on a share nine times in ten, but another choice of orbitals often changes a share by 10 to 60% of itself, and typically moves a centre by 0.1 eV, or by 0.3 for an early metal's d and 0.7 for a metal's p."}, "notes": ["Our DFT code projects the states on free atoms' orbitals, made orthogonal by Löwdin's method, and our own script averages over energy, so counts and shares are approximate.", "A shell's centre is the mean energy of the middle 80% of its filled states, over all its element's atoms, and its marks are the means around their 10% and 90% points. Its count includes its share of the bonds, so a formally empty shell has one too.", "What a shell has below the lowest energy that is counted, as in the 2s bands of N, O and F, is left out, so its count can be short.", "Energies are from the valence-band top, and states are counted down to −12 eV, or −17 for Cs 5p. A shell may have gaps between its marks, so its centre is a mean and needn't be a level. Weight in a distant band can pull a mark far out, and the centre too.", "The shares of the highest filled and the lowest empty state are means over any states that are degenerate with them. Those within 0.3 eV can differ, since a flatter band nearby can outweigh that state.", "The rest of the states lies in shells that aren't named, such as most elements' outer s, or in no orbital, as between the atoms. Most metals' empty p shells aren't projected on, so their neighbours' counts and shares take in part of that weight.", "The empty d shell of Cs isn't projected on, so the other atoms' shares take in part of that weight.", "These states are calculated without spin–orbit coupling, which would split Cs 5p.", "The remaining notes are on the crystal's structure and ground state.", "r²SCAN+rVV10 can choose the wrong magnetic order, or give one to a crystal that really has none."], "caution": "The crystal's structure or ground state is in some doubt; see the notes after the results.", "values": {"filled_shells": {"Cs 5p": {"electrons_per_atom": 5.9, "centre_eV": -8.49, "lower_mark_eV": -9.3, "upper_mark_eV": -7.2}, "O 2p": {"electrons_per_atom": 4.5, "centre_eV": -3.39, "lower_mark_eV": -6.5, "upper_mark_eV": -0.3}}, "shares_within_0.3_eV_of_the_valence_band_top_percent": {"O 2p": 94, "the rest": 6}, "shares_within_0.3_eV_of_the_conduction_band_bottom_percent": {"O 2p": 94, "the rest": 6}, "shares_of_the_highest_filled_state_percent": {"O 2p": 95, "the rest": 5}, "shares_of_the_lowest_empty_state_percent": {"O 2p": 90, "the rest": 10}, "other_spins_edge_below_the_valence_band_top_eV": 0.31, "other_spins_edge_above_the_conduction_band_bottom_eV": 3.23, "top_and_bottom_have_opposite_spins": false}, "structure": {"cell": {"a": 14.66, "b": 16.49, "c": 5.439}, "sites": [["Cs", "8a", 0, 0, 0], ["Cs", "16b", 0.007, 0.1606, 0.4765], ["O", "16b", 0.1011, 0.184, 0.9612], ["O", "16b", 0.105, 0.4861, 0.0432]], "relaxed_in": "r²SCAN+rVV10", "starting_structure": "a calculated one, made by putting other elements into a structure from the Materials Project or the Crystallography Open Database and relaxing it with the learned potential PET-OMat"}, "ground_state": {"method": "r²SCAN+rVV10", "program": "our DFT code", "energy_above_hull_meV_per_atom": 2, "magnetic_order": "ferromagnetic", "kind_of_order_is_decided_in_this_method": false}, "notes_on_the_results": {"notes": ["The highest energy at which Cs 5p holds most of the states is −7.67 eV, and the next band begins 1.55 eV above that.", "The remaining notes are on the crystal's structure and ground state.", "The magnetic order is undecided, since the lowest states are too close to rank with confidence.", "The gap depends on the order: in r²SCAN+rVV10 and on the same k-points, another state, with opposed spins and no net moment, has a gap of 0.27 eV.", "In r²SCAN+rVV10, a gap as narrow as this crystal's is often half the real one, or less."]}, "run_times": {"this_property": ["Our DFT code, r²SCAN+rVV10 single point with density of states (14 atoms, 7×7×7 k-mesh, 12×12×12 k-mesh for the density of states, spin-polarised): 2.8 min on 16 vCPUs (AMD EPYC)."]}}